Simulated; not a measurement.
{"step": "HCl* → Cl* + H*", "face": "δ-Ni₂Si(100)", "about": "Part of a network of reactions for the thermal atomic layer deposition of Ni2Si on itself. The slab was cut from the crystal at rev-vdW-DF2's lattice (a = 5.016, b = 3.715, c = 7.040 Å), and is 6.9 Å thick, with its lowest 44% of atoms held and Ni outermost. In rev-vdW-DF2 it had the lowest surface energy, by only 1 to 3%, of 57 endings of 9 low-index faces that aren't polar, each in its smallest cell, at chemical potentials midway between those of the film's equilibria with its two neighbouring solids. In rev-vdW-DF2's tests of this slab with Cl, CO and an adatom, a finer k-mesh than the energies' moved an energy of adsorption by up to 0.007 eV (0.5%), a wider cell (where the site was the same) by 0.009 eV (0.7%), and more held layers by 0.07 eV (5.0%), where the percentages are of those energies' mean size. The film is taken to be this form of the crystal, though it may grow in another, or be amorphous.", "method": "Plane-wave PAW DFT in our DFT code. rev-vdW-DF2 made the structures and vibrations, from starts that learned potentials proposed, and r²SCAN+rVV10, optB88-vdW and RPBE are single points on those structures. optB88-vdW is close kin to rev-vdW-DF2, so their agreement shows little, and RPBE has no dispersion, so it binds large fragments too weakly. A star marks what is adsorbed. Each fragment is alone in its cell on a clean face, where a film that grows is crowded and rough. Energies are electronic, with no zero-point energy unless they say so. The slab is Ni48Si24, with its lowest 32 atoms held, in a cell of 1.05 nm² by 22.5 Å, with a dipole correction. Its k-mesh is 2×2 shifted for structures and 3×3 for energies, which are extrapolated from a Gaussian smearing of 0.2 eV. Each energy had a search for lower electronic states. rev-vdW-DF2's also tested for a magnet, and the other methods have spin only where it found one. Wavenumbers are with the slab held still, so by the reduced mass the stretch of a bond to one of its atoms is too low, by up to about half where that atom is much the lighter. Reactants and products are each at their lowest found, and apart, from runs that aren't among those timed here. Free molecules and solids were relaxed in rev-vdW-DF2 too, in cells and meshes of their own, and each method has one cutoff for them and the slab. Atoms count as bonded within 1.22 times the sum of their covalent radii plus 0.1 Å, and hollows of different stacking aren't told apart.", "search": "The learned potential PET-MAD began 18 scans and 40 guesses with the bonds half made, and refined the lowest, which it also tried at 24 other places. Another learned potential climbed from 32 copies of the lowest tops. DFT tried 3 of the lowest paths, and a lower one may exist. Moves between sites and conformers are taken to be faster than the step. One calculator jumped between all these structures, which is the likely cause of any warning on its trajectory's energy.", "known_errors": ["Against 15 barriers of small molecules on Ru, Rh, Ir and NiAl, derived from measurements (three are those of functionals that match molecular beams, one of them RPBE), the mean absolute error was 0.41 eV (46% of the mean size) in rev-vdW-DF2, 0.50 (55%) in r²SCAN+rVV10, 0.35 (39%) in optB88-vdW and 0.16 (18%) in RPBE. On average rev-vdW-DF2 put the 7 from the gas 0.56 eV (77%) too low, the 5 splittings on the surface 0.29 eV (31%) too low and the 3 recombinations 0.28 eV (22%) too high. In rev-vdW-DF2, 29 differences between them of over 0.2 eV (0.87 on average) were 58% off, and 86% had the right sign. So rev-vdW-DF2 missed our pass mark (0.2 eV and 25%, with differences under 50% off and 85% right in sign). RPBE met it. Trends between faces are barely tested. No measured case had a halogen, a precursor or a large ligand, or was on Mo or a silicide.", "A random 162 steps were searched again on PET-MAD alone, about three times as hard and from another seed. In rev-vdW-DF2 its top was over 0.1 eV lower (about 14% of a typical barrier) in 24, and that much higher in 11. Only 10 of the lower ones were converged saddles that lead to the products, and those were at most 0.5 eV lower.", "As a test of the program alone, VASP made r²SCAN+rVV10 single points on the same structures for 1099 steps of smaller fragments without spin. Its barriers differed from our DFT code's by a mean 0.004 eV (0.6% of their mean size), and by at most 0.03."], "outcome": "The top is a saddle that was converged on DFT's forces, with a negative curvature along its mode. DFT relaxations from its two sides gave the structures before and after it. Those could stop at 0.05 eV/Å, so either may be a shelf and no true minimum. The saddle's mode hardly changes the reacting Cl–H distance, so it's mainly another motion, such as a turn, a slide or an approach to the slab.", "top_above_the_reactants_eV": {"rev-vdW-DF2": 0.05, "r²SCAN+rVV10": 0.06, "optB88-vdW": 0.07, "RPBE": 0.05, "range": "0.02 eV, of values near zero (0.02 eV without RPBE)"}, "top_above_the_free_molecule_eV": {"rev-vdW-DF2": -0.43, "r²SCAN+rVV10": -0.54, "optB88-vdW": -0.42, "RPBE": -0.06, "range": "0.48 eV, 132% of their mean size (0.12 eV without RPBE)", "signs": "agree"}, "reaction_energy_eV": {"rev-vdW-DF2": -1.07, "r²SCAN+rVV10": -1.16, "optB88-vdW": -1.04, "RPBE": -0.94, "range": "0.22 eV, 21% of their mean size (0.12 eV without RPBE)", "signs": "agree"}, "rates": {"about": "By transition-state theory, at kT/h over the highest in free energy of the top and the two sides, with no tunnelling, diffusion or count of equivalent paths. Where two fragments meet, a constant is per site, and is to be multiplied by both coverages. The adsorbate's atoms vibrate harmonically on a rigid slab, with imaginary modes and those under 50 cm⁻¹ raised to that, which understates the entropy of what is loosely bound.", "°C": [200, 300, 400], "forward": {"rev-vdW-DF2_zero_point_change_to_the_top_eV": -0.05, "rev-vdW-DF2_prefactor_over_the_top_at_300_°C_per_s": "4.6e+12", "log10_rate_constant_per_s": {"rev-vdW-DF2": [12.6, 12.6, 12.6], "r²SCAN+rVV10": [12.5, 12.6, 12.6], "optB88-vdW": [12.4, 12.5, 12.5], "RPBE": [12.6, 12.6, 12.6], "range": [0.2, 0.1, 0.1], "range_without_RPBE": [0.2, 0.1, 0.1]}}, "backward": {"rev-vdW-DF2_zero_point_change_to_the_top_eV": -0.02, "rev-vdW-DF2_prefactor_over_the_top_at_300_°C_per_s": "8.3e+13", "log10_rate_constant_per_s": {"rev-vdW-DF2": [2.1, 4.2, 5.7], "r²SCAN+rVV10": [1.1, 3.4, 5.1], "optB88-vdW": [2.3, 4.4, 5.9], "RPBE": [3.4, 5.3, 6.7], "range": [2.3, 1.9, 1.6], "range_without_RPBE": [1.2, 1.0, 0.8]}}, "from_the_gas": {"about": "Of an ideal gas that is trapped at every collision, and then either leaves or takes this step, on 15 sites a nm².", "collisions_per_site_and_s_at_10_Pa": [13000.0, 12000.0, 11000.0], "log10_chance_per_collision": {"rev-vdW-DF2": [0.0, 0.0, 0.0], "r²SCAN+rVV10": [0.0, 0.0, 0.0], "optB88-vdW": [0.0, 0.0, 0.0], "RPBE": [-0.9, -0.9, -0.9], "range": [0.9, 0.9, 0.9], "range_without_RPBE": [0.0, 0.0, 0.0]}}}, "in_rev-vdW-DF2": {"apart": {"HCl*": "Cl to 1 Ni", "Cl*": "Cl to 2 Ni", "H*": "H to 2 Ni"}, "along_the_path": {"before": {"eV_against_the_top_on_the_structures_mesh": -0.05, "parting_Cl1–H2_Å": 1.3, "bonded": "Cl to 1 Ni"}, "top": {"eV_against_the_top_on_the_structures_mesh": 0.0, "parting_Cl1–H2_Å": 1.34, "bonded": "Cl to 1 Ni"}, "after": {"eV_against_the_top_on_the_structures_mesh": -0.98, "parting_Cl1–H2_Å": 3.31, "bonded": "Cl to 1 Ni and 1 Si; H to 2 Ni"}}, "at_the_top": {"bonds_to_the_slab_Å": {"Cl1–Ni(s)": [2.41]}, "own_bonds_Å": {"Cl1–H2": 1.34}, "bader_charge_e": -0.02, "bader_charges_e": {"Cl1": -0.3, "H2": 0.28}, "work_function_eV": {"clean": 4.95, "with_it": 4.79}, "d_band_centre_of_the_bonded_atoms_when_clean_eV": -1.33, "largest_move_of_a_slab_atom_Å": 0.08, "wavenumbers_cm-1": "273i 44 46 139 227 2289", "structure_Å": "Cl1 0.00 0.00 2.45; H2 0.76 0.81 1.71; Ni(s) -0.27 -0.28 0.07"}}, "notes": ["No barrier was sought between the gas and its adsorbed state."], "run_times": ["a search for a fragment's poses with the learned potential PET-MAD (74 atoms): 149 s on 16 vCPUs (AMD EPYC).", "a search for a step's saddles with the learned potential PET-MAD (74 atoms): 1,109 s on 16 vCPUs (AMD EPYC).", "rev-vdW-DF2 search for a saddle and its ends in our DFT code, with the learned potential PET-MAD choosing the steps, 2 runs (74 atoms): 318 to 779 s each on 16 vCPUs (AMD EPYC).", "rev-vdW-DF2 relaxation of a slab in our DFT code (72 atoms): 23 s on 16 vCPUs (AMD EPYC).", "rev-vdW-DF2 single point on a slab in our DFT code, with a search for lower electronic states, 3 runs (72 to 74 atoms): 21 to 211 s each on 16 vCPUs (AMD EPYC).", "r²SCAN+rVV10 single point on a slab in our DFT code, with a search for lower electronic states, 2 runs (72 to 74 atoms): 89 to 140 s each on 16 vCPUs (AMD EPYC).", "optB88-vdW single point on a slab in our DFT code, with a search for lower electronic states, 2 runs (72 to 74 atoms): 32 to 59 s each on 16 vCPUs (AMD EPYC).", "RPBE single point on a slab in our DFT code, with a search for lower electronic states, 2 runs (72 to 74 atoms): 26 to 39 s each on 16 vCPUs (AMD EPYC).", "searches for saddles and their ends with a learned potential, and not DFT (74 atoms): 22 s on one shared H100.", "rev-vdW-DF2 force constants of an adsorbate by finite differences in our DFT code (74 atoms): 201 s on 16 vCPUs (AMD EPYC)."]}